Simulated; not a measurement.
{"material": "amorphous Nb₀.₇Al₀.₃O₂.₂ on monolayer WSe₂", "family": "amorphous insulators on monolayer channels", "design": {"channel": "WSe2", "host": "Nb", "guest": "Al", "share": 0.3, "nitrogen": 0}, "what": "one cell of amorphous Nb₀.₇Al₀.₃O₂.₂", "formula": "Al9Nb21O66", "method": "Quenched from the melt with the learned potential PET-MAD, which also gave the vibrations, and relaxed with its cell in r²SCAN (our DFT code). The gap with vibrations is from one snapshot, so its difference from the gap at rest is noisy. A gap is at Γ. It passes over one filled level for every 20 anions, and up to as many empty ones that are spread over fewer than ten atoms. The number of empty levels that are passed over is 0 in r²SCAN, 0 in HSE06, and in dielectric-dependent PBE0 0 at rest and 3 in the snapshot. So those four gaps may not all end on the same level. With no empty level passed over in each, and the same filled ones, the gaps would be 3.63, 4.68, 5.67 and 5.22 eV. Our DFT code is version 0.2.0, and VASP is version 6.6.1, in our patched build r10. PET-MAD gives forces in two ways, as the gradient of its energy and by a quicker direct prediction, which needn't agree with it. This cell was quenched with the gradient, and the glasses in the method's own check against measurements with the direct forces. The optical permittivity is from r²SCAN in VASP.", "check_against_measurements": {"summary": "This method failed its check, against 20 barriers for holes by photoemission on MoS₂ and WS₂ of one or more layers. A change of insulator was 1.31 eV off (root mean square), where 0.5 was allowed and predicting no change gives 1.28. The values were 1.0 eV off, and the worst, one each of TiO₂ and ZnO, 2.5 eV. Three changes of channel on silica were 0.95 eV off, against 0.57. Six conduction edges by internal photoemission were from 0.4 eV too low to 1.4 eV too high. These figures are from before hydrogen was tethered to the anions in the melt. The channel's gap, which the barrier for electrons subtracts, is unchecked, as are the density, the permittivity and the bonds.", "properties": {}}, "caveats": ["By our own rule, a cell is partly crystallised if its cations' strongest Bragg peak is over half a perfect crystal's. Glassy ones have 0.15 to 0.4 of it, and some lie between.", "The hybrid's gaps of these glasses can miss those of real films by about 2 eV either way. Silica's is 9.9 eV against a measured 8.9 (Afanas'ev and Stesmans, 2000)."], "quench_ps": 13.8, "partly_crystallised": false, "density_g_cm3": 3.598, "optical_permittivity_zz": 3.651, "gap_ev": {"r2scan": 3.633, "hse06": 4.681, "dielectric_dependent_pbe0": 5.667, "dielectric_dependent_pbe0_with_vibrations": 5.558}, "cations": {"Al": {"anions_around": 4.556, "median_bond_angstrom": 1.811}, "Nb": {"anions_around": 5.19, "median_bond_angstrom": 1.909}}, "largest_force_left_ev_angstrom": 0.023, "structure_from_learned_potential": {"lattice_angstrom": [[11.482, 0.0, 0.0], [0.0, 11.482, 0.0], [0.0, 0.0, 11.482]], "sites_fractional": [["Nb", 0.114, 0.6768, 0.0226], ["O", 0.2384, 0.8096, 0.3779], ["Nb", 0.0197, 0.8728, 0.8022], ["O", 0.4882, 0.4406, 0.9819], ["O", 0.4818, 0.8316, 0.4375], ["O", 0.3345, 0.0431, 0.3612], ["Nb", 0.8406, 0.0311, 0.5669], ["Al", 0.3737, 0.1486, 0.4611], ["Nb", 0.653, 0.0177, 0.9768], ["Nb", 0.3112, 0.3391, 0.7071], ["Nb", 0.7736, 0.8375, 0.2016], ["Nb", 0.9804, 0.699, 0.5272], ["Nb", 0.646, 0.4389, 0.9485], ["O", 0.6683, 0.2588, 0.6499], ["O", 0.0005, 0.3525, 0.5281], ["O", 0.4688, 0.2672, 0.7369], ["O", 0.1278, 0.3142, 0.2996], ["O", 0.2496, 0.5933, 0.0023], ["Al", 0.3267, 0.4558, 0.9917], ["O", 0.1633, 0.0848, 0.0048], ["O", 0.7699, 0.679, 0.7588], ["O", 0.6637, 0.8885, 0.8632], ["O", 0.6312, 0.1185, 0.849], ["O", 0.6386, 0.3107, 0.4013], ["O", 0.0932, 0.5878, 0.5003], ["O", 0.1138, 0.9816, 0.2604], ["Nb", 0.2863, 0.3365, 0.2614], ["O", 0.0381, 0.7886, 0.6508], ["O", 0.7733, 0.0991, 0.034], ["Nb", 0.2874, 0.0369, 0.7056], ["O", 0.97, 0.2388, 0.9069], ["O", 0.0584, 0.7282, 0.8744], ["O", 0.2002, 0.342, 0.996], ["O", 0.4824, 0.5012, 0.3927], ["O", 0.5144, 0.1266, 0.5207], ["Nb", 0.7211, 0.8282, 0.7265], ["O", 0.9767, 0.936, 0.957], ["O", 0.9977, 0.5844, 0.0885], ["O", 0.4382, 0.0233, 0.7433], ["O", 0.7389, 0.4842, 0.2768], ["Nb", 0.8611, 0.5083, 0.167], ["O", 0.2497, 0.4805, 0.3681], ["O", 0.5113, 0.0636, 0.0452], ["O", 0.3745, 0.2849, 0.3919], ["Al", 0.8622, 0.2322, 0.0258], ["O", 0.2829, 0.1477, 0.5862], ["O", 0.9769, 0.4976, 0.3103], ["Al", 0.6207, 0.1615, 0.4125], ["O", 0.6667, 0.6534, 0.4198], ["O", 0.67, 0.4787, 0.5736], ["Nb", 0.0478, 0.0035, 0.091], ["O", 0.6762, 0.8784, 0.0833], ["O", 0.7423, 0.5331, 0.0379], ["O", 0.8601, 0.6046, 0.567], ["O", 0.5586, 0.1036, 0.2858], ["O", 0.2384, 0.4034, 0.5739], ["O", 0.8857, 0.3596, 0.1176], ["Nb", 0.3392, 0.7867, 0.5004], ["O", 0.8131, 0.6879, 0.1935], ["O", 0.6485, 0.4712, 0.7836], ["O", 0.9683, 0.1358, 0.1116], ["O", 0.3413, 0.635, 0.5385], ["Nb", 0.0874, 0.4418, 0.4095], ["O", 0.3305, 0.1945, 0.1733], ["Nb", 0.967, 0.3106, 0.6803], ["Nb", 0.4324, 0.0707, 0.1898], ["O", 0.1425, 0.9753, 0.7799], ["O", 0.7919, 0.8474, 0.551], ["Al", 0.7706, 0.5396, 0.6822], ["O", 0.7273, 0.3051, 0.9675], ["O", 0.5921, 0.7836, 0.6348], ["Al", 0.355, 0.4833, 0.492], ["O", 0.876, 0.9243, 0.7391], ["Al", 0.2553, 0.933, 0.2902], ["Al", 0.996, 0.9224, 0.3414], ["O", 0.8738, 0.4298, 0.7277], ["O", 0.9107, 0.9289, 0.2097], ["Nb", 0.579, 0.1339, 0.6954], ["O", 0.1274, 0.816, 0.0966], ["O", 0.9665, 0.9974, 0.4706], ["O", 0.2643, 0.1797, 0.8093], ["O", 0.7558, 0.1013, 0.4533], ["O", 0.3373, 0.4334, 0.1488], ["O", 0.1143, 0.3149, 0.7507], ["Nb", 0.6363, 0.4705, 0.4073], ["O", 0.9714, 0.7794, 0.3859], ["O", 0.9071, 0.157, 0.6557], ["O", 0.3125, 0.4374, 0.8284], ["Nb", 0.6437, 0.7952, 0.4716], ["Nb", 0.1358, 0.2262, 0.915], ["Al", 0.5766, 0.3857, 0.6699], ["O", 0.6931, 0.8814, 0.3361], ["O", 0.288, 0.8923, 0.6155], ["O", 0.4413, 0.4282, 0.6117], ["O", 0.6839, 0.0079, 0.6529], ["O", 0.3536, 0.9301, 0.1745]]}, "structure_after_r2scan": {"lattice_angstrom": [[11.376, 0.004, -0.026], [0.004, 11.352, -0.103], [-0.026, -0.103, 11.615]], "sites_fractional": [["Nb", 0.1115, 0.6761, 0.0214], ["O", 0.2376, 0.8084, 0.3743], ["Nb", 0.0221, 0.8732, 0.803], ["O", 0.487, 0.4367, 0.9824], ["O", 0.481, 0.8346, 0.4451], ["O", 0.3356, 0.046, 0.3613], ["Nb", 0.8455, 0.0255, 0.5666], ["Al", 0.3732, 0.1534, 0.4619], ["Nb", 0.6492, 0.0175, 0.9767], ["Nb", 0.311, 0.3411, 0.7052], ["Nb", 0.7676, 0.8418, 0.2045], ["Nb", 0.9721, 0.7053, 0.5259], ["Nb", 0.6453, 0.4375, 0.9449], ["O", 0.6734, 0.2568, 0.6507], ["O", 1.0, 0.3527, 0.5251], ["O", 0.4729, 0.268, 0.7351], ["O", 0.1251, 0.3174, 0.297], ["O", 0.2498, 0.5949, 0.0022], ["Al", 0.3265, 0.4553, 0.9933], ["O", 0.1662, 0.0853, 0.0081], ["O", 0.7778, 0.6773, 0.7619], ["O", 0.6641, 0.8832, 0.8669], ["O", 0.6315, 0.1132, 0.8458], ["O", 0.64, 0.3074, 0.4022], ["O", 0.0901, 0.5955, 0.4971], ["O", 0.1151, 0.982, 0.2598], ["Nb", 0.2845, 0.342, 0.2631], ["O", 0.0364, 0.7916, 0.6508], ["O", 0.7723, 0.0986, 0.0319], ["Nb", 0.2868, 0.0399, 0.703], ["O", 0.9726, 0.2347, 0.9091], ["O", 0.0606, 0.7278, 0.8733], ["O", 0.2015, 0.3428, 0.9943], ["O", 0.4817, 0.499, 0.3927], ["O", 0.5157, 0.127, 0.5188], ["Nb", 0.7249, 0.826, 0.7306], ["O", 0.9784, 0.9364, 0.9569], ["O", 0.9947, 0.5849, 0.0876], ["O", 0.4394, 0.0217, 0.7361], ["O", 0.7334, 0.4841, 0.2747], ["Nb", 0.857, 0.5104, 0.1674], ["O", 0.247, 0.4854, 0.3695], ["O", 0.5072, 0.0694, 0.043], ["O", 0.3697, 0.2921, 0.3981], ["Al", 0.8632, 0.2315, 0.0244], ["O", 0.283, 0.1534, 0.5868], ["O", 0.9715, 0.5005, 0.3105], ["Al", 0.6242, 0.1571, 0.4131], ["O", 0.6659, 0.6536, 0.4229], ["O", 0.6699, 0.477, 0.5739], ["Nb", 0.0485, 0.0037, 0.0919], ["O", 0.6654, 0.8851, 0.091], ["O", 0.7396, 0.5324, 0.0366], ["O", 0.8598, 0.6004, 0.5665], ["O", 0.564, 0.0996, 0.2848], ["O", 0.2344, 0.407, 0.5754], ["O", 0.8823, 0.36, 0.1173], ["Nb", 0.335, 0.786, 0.4991], ["O", 0.8057, 0.6903, 0.1915], ["O", 0.6489, 0.4729, 0.7827], ["O", 0.9667, 0.1365, 0.1133], ["O", 0.3418, 0.6345, 0.538], ["Nb", 0.083, 0.4464, 0.4089], ["O", 0.3341, 0.1979, 0.179], ["Nb", 0.9701, 0.3096, 0.6751], ["Nb", 0.435, 0.0711, 0.1902], ["O", 0.1424, 0.981, 0.7821], ["O", 0.802, 0.8394, 0.5537], ["Al", 0.7723, 0.5376, 0.6818], ["O", 0.7285, 0.3034, 0.9613], ["O", 0.5975, 0.7776, 0.637], ["Al", 0.3539, 0.4788, 0.4916], ["O", 0.8756, 0.9264, 0.7435], ["Al", 0.2578, 0.9332, 0.2902], ["Al", 0.9975, 0.919, 0.3376], ["O", 0.8757, 0.4276, 0.7279], ["O", 0.9092, 0.9292, 0.2088], ["Nb", 0.5816, 0.132, 0.6937], ["O", 0.1257, 0.8171, 0.0958], ["O", 0.9709, 0.993, 0.4692], ["O", 0.2694, 0.1808, 0.8099], ["O", 0.7598, 0.0981, 0.4563], ["O", 0.3337, 0.4376, 0.1504], ["O", 0.1157, 0.3108, 0.7495], ["Nb", 0.6367, 0.469, 0.408], ["O", 0.9674, 0.7761, 0.3809], ["O", 0.913, 0.1528, 0.6558], ["O", 0.313, 0.4376, 0.8283], ["Nb", 0.6445, 0.7966, 0.4763], ["Nb", 0.1385, 0.2228, 0.9147], ["Al", 0.5778, 0.3843, 0.6688], ["O", 0.6962, 0.8838, 0.344], ["O", 0.2807, 0.8944, 0.612], ["O", 0.4405, 0.4267, 0.6113], ["O", 0.6846, 0.0015, 0.6475], ["O", 0.3563, 0.9282, 0.1755]]}, "run_times": ["r²SCAN and HSE06 on the channel in our DFT code, 2 runs (3 to 12 atoms): 24 to 45 s each on 16 vCPUs (AMD EPYC, Intel Xeon).", "melt and quench of the film with PET-MAD, 16 runs (140 atoms): 1,590 to 2,674 s each on 4 vCPUs (AMD EPYC).", "relaxation of the sheet on the film with PET-MAD and D3, 16 runs (176 atoms): 447 to 1,049 s each on 4 vCPUs (AMD EPYC).", "r²SCAN+rVV10 relaxation of the stack in our DFT code, 16 runs (176 atoms): 77 to 198 s each on 16 vCPUs (AMD EPYC, Intel Xeon).", "melt, quench and vibrations of the glass with PET-MAD, on its energy's gradient, 6 runs (96 atoms): 3,819 to 3,945 s each on 4 vCPUs (AMD EPYC).", "r²SCAN relaxation of the glass in our DFT code, 6 runs (96 atoms): 129 to 460 s each on 16 vCPUs (AMD EPYC, Intel Xeon).", "levels of the glass in our DFT code, once with HSE06 and twice with dielectric-dependent PBE0, 6 runs (96 atoms): 182 to 456 s each on 16 vCPUs (AMD EPYC, Intel Xeon)."]}